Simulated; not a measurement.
{"formula": "TbVO4", "space_group": "I4_1/amd", "property": "band gap", "method": {"name": "HSE06, without phonons or spin–orbit coupling", "program": "our DFT code"}, "notes": ["Real 4f levels can lie within the gap, and absorb light below it.", "The remaining notes are on the crystal's structure and ground state.", "Tb is calculated as trivalent, with its 4f electrons held in the core, so their moment and levels are left out. Its PAW file is pslibrary's, regenerated with an added f projector that was set by agreement with VASP."], "structure": {"origin_choice": 2, "cell": {"a": 7.157, "c": 6.291}, "sites": [["Tb", "4a", 0, 0.75, 0.125], ["V", "4b", 0, 0.25, 0.375], ["O", "16h", 0, 0.0667, 0.2015]], "relaxed_in": "r²SCAN", "starting_structure": "a measured one from the Crystallography Open Database"}, "values": {"band_gap_eV": 4.49, "gap_type": "direct", "valence_top_at": "Γ", "conduction_bottom_at": "Γ", "least_direct_gap_eV": 4.49}, "ground_state": {"method": "r²SCAN", "program": "our DFT code", "energy_above_hull_meV_per_atom": 0, "band_gap_eV": 3.35, "magnetic_order_without_4f_moments": "none"}, "notes_on_the_results": {"notes": ["The remaining notes are on the crystal's structure and ground state.", "An estimate puts this formula's other structure higher. It rests on a stored DFT result in our DFT code's r²SCAN+rVV10, shifted by a fit to the scale of our DFT code's r²SCAN. Only the shift depends on a structure that a learned potential relaxed."], "on_the_method": {"known_error": "In our tests on 35 oxides of early transition metals to which it gave over 4 eV, HSE06's gap was always wider than the measured one, mostly an edge of absorption, by 1.0 eV on average."}}, "run_times": {"this_property": ["Our DFT code, HSE06 single point with band energies (12 atoms, 32 k-points, bands at 1 k-point): 13 s on 16 vCPUs (AMD EPYC)."]}}